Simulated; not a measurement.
{"formula": "MoTe2", "space_group": "P6_3/mmc", "property": "vacancy", "of": {"defect": "Te vacancy", "charge": 0}, "method": {"name": "r²SCAN+rVV10 supercell, relaxed in a fixed cell", "program": "dft", "known_error": "In 25 pure metals the vacancy's energy was 0.3 eV from the measured one on average and up to 1.1 eV off, and five vacancies other than O's in compounds with a gap were 0.2 to 1.1 eV too low; no alloy or metallic compound was checked, and of magnetic compounds only two oxides, whose O vacancies were 0.3 and 0.9 eV too high."}, "notes": ["It is in a supercell of 72 atoms that repeats every 12.3 Å.", "In the compound the chemical potential of Te is at most its element's, and wherever it is lower, the vacancy costs less by as much.", "Only the neutral defect was calculated, though in a crystal with a gap a charged one may cost less.", "The values leave out spin–orbit coupling.", "The remaining notes are on the crystal's structure and ground state.", "Without spin–orbit coupling, a narrow gap in r²SCAN+rVV10 of a compound of Sb, Te, Hg or Tl can be too wide as well as too narrow."], "structure": {"cell": {"a": 3.542, "c": 14.18}, "sites": [["Mo", "2c", "1/3", "2/3", 0.25], ["Te", "4f", "1/3", "2/3", 0.6234]], "relaxed_in": "r²SCAN+rVV10", "starting_structure": "a measured one from the Crystallography Open Database"}, "values": {"formation_energy_with_its_atom_put_in_its_element_eV": 2.84, "the_same_with_no_atom_moved_eV": 3.13, "element_as": "trigonal Te (space group P3_121)", "change_of_net_moment_muB": 0.0}, "ground_state": {"method": "r²SCAN+rVV10", "program": "dft", "energy_above_hull_meV_per_atom": 0, "magnetic_order": "none"}, "notes_on_the_results": {"notes": ["Relaxing moves the nearest atoms: 3 Mo by 0.07 Å inwards on average.", "The crystal's gap in r²SCAN+rVV10 is 0.87 eV, and the vacancy leaves no level deep in it, and no free electrons or holes. Its empty levels lie down to about 0.1 eV under the conduction band, and its filled levels lie in the valence band or near it, so any electrons that it frees have gone there.", "A learned potential (PET-OMat) gave DFT its first guess, and found no other low minimum by pushing the atoms around this vacancy."]}, "run_times": {"this_property": ["The learned potential PET-OMat, relaxations of a supercell with a vacancy (71 atoms, 1 defect position): 27 s on 16 vCPUs (AMD EPYC).", "r²SCAN+rVV10 relaxation in a fixed cell, 2 runs (2×2×2 k-mesh, 4 steps): 3.7 min (71 atoms) and 7.2 min (72 atoms) on 16 vCPUs (AMD EPYC).", "r²SCAN+rVV10 single point, 4 runs (71 atoms): from 78 s (2×2×2 k-mesh) to 5.6 min (2×2×2 k-mesh, spin-polarised) on 16 vCPUs (AMD EPYC), summing to 17 min.", "r²SCAN+rVV10 single point, 2 runs (6 atoms): 4 s (96 k-points) and 5 s (324 k-points) on 4 vCPUs (AMD EPYC).", "Together these used 7.4 vCPU-hours.", "Its runs, timed or not, include those on the perfect crystal, but not any shared ones behind its element's energy."]}}